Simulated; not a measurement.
{"formula": "Ag7AsS6", "space_group": "P2_13", "property": "relaxed structure and ground state", "method": {"name": "vdW-DF2", "program": "VASP 6.6.1", "in_general": "The crystal is relaxed with density functional theory in VASP, a plane-wave PAW code, using vdW-DF2, a nonlocal van der Waals functional, with spin. DFT starts from a learned potential's guess (PET-MAD or PET-OMat) where that lies near the starting structure, and from the starting structure too where the guess goes far. A few collinear magnetic orders are tried wherever a moment survives, and the relaxation keeps the starting symmetry unless such an order lowers it. All this is at 0 K, for perfectly ordered crystals, without zero-point energy, spin–orbit coupling or a Hubbard U. VASP gives the energies, forces and stresses, and our own optimiser moves the atoms and the cell, with the stress corrected for the finite cutoff."}, "structure": {"cell": {"a": 11.05}, "sites": [["Ag", "4a", 0.3571, 0.3571, 0.3571], ["Ag", "12b", 0.0217, 0.277, 0.0022], ["Ag", "12b", 0.0713, 0.8921, 0.7428], ["As", "4a", 0.7424, 0.7424, 0.7424], ["S", "4a", 0.2267, 0.2267, 0.2267], ["S", "4a", 0.4879, 0.4879, 0.4879], ["S", "4a", 0.8631, 0.8631, 0.8631], ["S", "12b", 0.1364, 0.1176, 0.8668]], "relaxed_in": "vdW-DF2", "starting_structure": "a measured one from the Crystallography Open Database", "before_relaxation": {"space_group": "P2_13", "cell": {"a": 10.475}, "sites": [["Ag", "4a", 0.354, 0.354, 0.354], ["Ag", "12b", 0.009, 0.2733, 0.0185], ["Ag", "12b", 0.0746, 0.9034, 0.7349], ["As", "4a", 0.7527, 0.7527, 0.7527], ["S", "4a", 0.2202, 0.2202, 0.2202], ["S", "4a", 0.4868, 0.4868, 0.4868], ["S", "4a", 0.8736, 0.8736, 0.8736], ["S", "12b", 0.1234, 0.1279, 0.8575]]}}, "values": {"volume_Å3_per_atom": 24.1, "density_g_per_cm3": 5.03, "formation_energy_eV_per_atom": -0.14, "band_gap_eV": 0.26, "least_direct_gap_eV": 0.26, "magnetic_order": "none"}, "measured": ["Measured at an unlisted temperature: a = 10.475 Å (Pertlik, Journal of Solid State Chemistry, 1994; COD 9012202). The relaxed volume is 17.4% larger. In the measured cell, the relaxed fractional coordinates put every atom within 0.22 Å of its measured place."], "notes_on_the_results": {"notes": ["Relaxed Ag₇AsS₆: space group P2_13, 56 atoms in the primitive cell, 24.10 Å³ per atom, 5.03 g/cm³", "Neighbours: Ag1 has 2 S at 2.50 Å (180° apart) and 3 Ag at 3.13 Å. Ag2 has 3 S (1 at 2.61 and 2 at 2.64 Å) and 2 Ag at 3.16 and 3.18 Å [AgS₃, with angles of 101, 126 and 131°]. Ag3 has 4 S at 2.60 to 3.02 Å and 3 Ag (1 at 3.13, 1 at 3.16 and 1 at 3.18 Å) [AgS₄, with angles of 95 to 135°]. As has 4 S (3 at 2.27 and 1 at 2.31 Å) [AsS₄ tetrahedron]. S1 has 4 Ag (1 at 2.50 and 3 at 2.60 Å). S2 has 7 Ag (1 at 2.50, 3 at 2.61 and 3 at 3.02 Å). S3 and S4 have 1 As at 2.27 to 2.31 Å and 3 Ag at 2.64 to 2.93 Å.", "Formation energy: −0.140 eV per atom, from fcc Ag (space group Fm-3m), grey As (space group R-3m) and orthorhombic S₈ (space group Fddd).", "Magnetism: no moments survive from a start with parallel spins.", "Band gap (vdW-DF2): 0.26 eV, direct, at Γ."]}, "run_times": {"this_calculation": ["The learned potential PET-MAD, first guess at the structure, which DFT may not use (56 atoms): 13 s on 4 vCPUs (AMD EPYC).", "VASP, vdW-DF2 single point, 3 runs (56 atoms): from 9.1 min (3×3×3 k-mesh) to 14 min (16 k-points) on 32 vCPUs, summing to 33 min.", "The learned potential PET-OMat, finite-difference Hessian to precondition DFT's relaxation (56 atoms): 16 s on 4 vCPUs (Intel Xeon).", "VASP, vdW-DF2 relaxation (56 atoms, 3×3×3 k-mesh, 5 steps): 48 min on 32 vCPUs (AMD EPYC).", "VASP, vdW-DF2 single point with band energies (56 atoms, 3×3×3 k-mesh, bands at 34 k-points): 45 min on 32 vCPUs (AMD EPYC).", "Together these used 67 vCPU-hours."]}}